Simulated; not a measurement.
{"formula": "BaSrZnWO6", "space_group": "F-43m", "property": "infrared spectrum", "method": {"name": "r²SCAN, from the harmonic vibrations at Γ and the Born charges", "program": "dft", "known_error": "In our tests of r²SCAN on 200 measured infrared and Raman lines of 41 crystals, half of the frequencies were within 1.6% and nine in ten within 7%, soft ones worst, but no intensity was compared with a measurement."}, "notes": ["By symmetry, the optical modes are A1 + E, seen in Raman spectra alone; 6T2, seen in both Raman and infrared spectra; and 2T1, seen in neither.", "Only a few kinds of bond are examined in naming a mode's motion, so it may also stretch others.", "The lines are at their harmonic, transverse frequencies, and a negative one is imaginary. Stability away from Γ wasn't calculated. Intensities are areas, averaged over directions and for a mole of the formula as it's written. A relative one has the largest as 100, and is null where symmetry forbids the line. Only the main shares of the kinetic energy are given.", "The values leave out spin–orbit coupling.", "The remaining notes are on the crystal's structure and ground state.", "In a wide-gap oxide of Ti, V, Nb, Ta, Mo or W, the gap in r²SCAN is typically 0 to 15% below the measured edge of absorption, by our tests."], "caution": "Some of these results are doubtful; see the notes after them.", "values": {"infrared_active_lines": 6, "strongest_line_cm-1": null, "as_calculated_for_the_unstable_structure": {"strongest_line_cm-1": 603, "its_intensity_km_per_mol": 3542, "total_intensity_km_per_mol": 10374, "highest_polar_longitudinal_frequency_cm-1": 734, "lines": [{"frequency_cm-1": -67, "symmetry": "T1", "relative_intensity": null, "raman_active": false, "kinetic_energy": "O 100%"}, {"frequency_cm-1": 93, "symmetry": "T2", "relative_intensity": 30, "raman_active": true, "kinetic_energy": "Sr 79%"}, {"frequency_cm-1": 136, "symmetry": "T2", "relative_intensity": 7, "raman_active": true, "kinetic_energy": "Ba 75%"}, {"frequency_cm-1": 172, "symmetry": "T2", "relative_intensity": 66, "raman_active": true, "kinetic_energy": "Zn 75%, O 20%"}, {"frequency_cm-1": 247, "symmetry": "T1", "relative_intensity": null, "raman_active": false, "kinetic_energy": "O 100%"}, {"frequency_cm-1": 292, "symmetry": "T2", "relative_intensity": 87, "raman_active": true, "kinetic_energy": "O 48%, W 44%"}, {"frequency_cm-1": 433, "symmetry": "T2", "relative_intensity": 3, "raman_active": true, "kinetic_energy": "O 100%"}, {"frequency_cm-1": 563, "symmetry": "E", "relative_intensity": null, "raman_active": true, "kinetic_energy": "O 100%", "motion": "stretches W–O"}, {"frequency_cm-1": 603, "symmetry": "T2", "relative_intensity": 100, "raman_active": true, "kinetic_energy": "O 97%", "motion": "stretches W–O"}, {"frequency_cm-1": 840, "symmetry": "A1", "relative_intensity": null, "raman_active": true, "kinetic_energy": "O 100%", "motion": "stretches W–O"}]}}, "structure": {"cell": {"a": 8.039}, "sites": [["Ba", "4a", 0, 0, 0], ["Sr", "4b", 0.5, 0.5, 0.5], ["Zn", "4c", 0.25, 0.25, 0.25], ["W", "4d", 0.75, 0.75, 0.75], ["O", "24g", 0.5111, 0.25, 0.25]], "relaxed_in": "r²SCAN", "starting_structure": "a calculated one from the Materials Project"}, "ground_state": {"method": "r²SCAN", "program": "dft", "energy_above_hull_meV_per_atom": 13, "magnetic_order": "none"}, "notes_on_the_results": {"notes": ["The second strongest line, at 292 cm⁻¹, is 87% as strong as the strongest, so a small error could make them change places. No line or strength counts as a value, since the structure is unstable.", "The Born charges, as means over directions and each element's atoms, are 2.79 for Ba, 2.60 for Sr, 3.14 for Zn, 7.13 for W and −2.61 for O. A line's dipole needn't follow from the mean Born charges, since their principal values run from −4.13 to −1.76 for O. A flat surface's strongest phonon polariton, at which the permittivity is −1, lies at 705 cm⁻¹.", "An imaginary frequency means that in r²SCAN the crystal would distort along that vibration. Moving the atoms along the vibration at 67i cm⁻¹ would lower the space group to I-4, R3 or Cm, or further, depending on how its components are combined."]}, "run_times": {"this_property": ["r²SCAN DFPT Γ-point phonons, permittivity and Born charges with their ground state (10 atoms, 4×4×4 k-mesh, further k-points of its own for the field's response): 41 s on 4 vCPUs (AMD EPYC)."]}}